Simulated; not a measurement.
{"formula": "Ba2V2Te2O11", "space_group": "P2_1/m", "property": "relaxed structure and ground state", "method": {"name": "revPBE+D3", "program": "dft", "in_general": "The crystal is relaxed with density functional theory in a plane-wave PAW code, using revPBE+D3, with spin. That is revPBE, a GGA functional, with the D3(BJ) correction for dispersion forces. DFT starts from a learned potential's guess (PET-MAD or PET-OMat) where that lies near the starting structure, and from the starting structure too where the guess goes far. A few collinear magnetic orders are tried wherever a moment survives, and the relaxation keeps the starting symmetry unless such an order lowers it. All this is at 0 K, for perfectly ordered crystals, without zero-point energy, spin–orbit coupling or a Hubbard U."}, "values": {"volume_Å3_per_atom": 16.37, "density_g_per_cm3": 4.82, "formation_energy_eV_per_atom": -2.105, "band_gap_eV": 3.21, "least_direct_gap_eV": 3.23, "magnetic_order": "none"}, "structure": {"cell": {"a": 7.512, "b": 7.715, "c": 9.623, "beta": 93.82}, "sites": [["Ba", "2e", 0.1291, 0.25, 0.3558], ["Ba", "2e", 0.8631, 0.25, 0.9246], ["V", "2e", 0.3933, 0.25, 0.0779], ["V", "2e", 0.6807, 0.25, 0.5136], ["Te", "4f", 0.2919, 0.0344, 0.7386], ["O", "2e", 0.1952, 0.25, 0.6459], ["O", "2e", 0.3526, 0.25, 0.8909], ["O", "2e", 0.4813, 0.25, 0.4291], ["O", "2e", 0.6212, 0.25, 0.125], ["O", "2e", 0.6654, 0.25, 0.6847], ["O", "4f", 0.0813, 0.5173, 0.8215], ["O", "4f", 0.1956, 0.5673, 0.5467], ["O", "4f", 0.2987, 0.0738, 0.1433]], "relaxed_in": "revPBE+D3", "starting_structure": "a measured one from the Crystallography Open Database", "before_relaxation": {"space_group": "P2_1/m", "cell": {"a": 7.508, "b": 7.669, "c": 9.571, "beta": 93.57}, "sites": [["Ba", "2e", 0.128, 0.25, 0.3601], ["Ba", "2e", 0.8707, 0.25, 0.9299], ["V", "2e", 0.3898, 0.25, 0.077], ["V", "2e", 0.6846, 0.25, 0.5144], ["Te", "4f", 0.2884, 0.0362, 0.739], ["O", "2e", 0.1929, 0.25, 0.6481], ["O", "2e", 0.3382, 0.25, 0.8904], ["O", "2e", 0.4839, 0.25, 0.437], ["O", "2e", 0.6163, 0.25, 0.1204], ["O", "2e", 0.6766, 0.25, 0.6842], ["O", "4f", 0.0812, 0.5203, 0.8214], ["O", "4f", 0.1947, 0.5665, 0.5503], ["O", "4f", 0.2966, 0.0747, 0.1442]]}}, "measured": ["Measured at an unlisted temperature: a = 7.508 Å, b = 7.669 Å, c = 9.571 Å and β = 93.57° (Zhang et al., Inorganic Chemistry, 2010; COD 4317374). The relaxed volume is 1.2% larger. In the measured cell, the relaxed fractional coordinates put every atom within 0.11 Å of its measured place."], "notes_on_the_results": {"notes": ["Relaxed Ba₂V₂Te₂O₁₁: space group P2_1/m, 34 atoms in the primitive cell, 16.37 Å³ per atom, 4.82 g/cm³", "Neighbours: Ba1 has 10 O at 2.69 to 3.08 Å. Ba2 has 8 O at 2.66 to 3.04 Å. V1 and V2 have 4 O at 1.66 to 1.81 Å [VO₄ tetrahedron, angles 103 to 113°]. Te has 4 O at 1.86 to 2.24 Å. O1 has 2 Te at 2.00 Å (112° apart) and 1 Ba at 2.80 Å. O2 has 1 V at 1.81 Å and 2 Te at 2.24 Å. O3, O4 and O5 have 1 V at 1.66 to 1.74 Å and 1 Ba at 2.66 to 2.74 Å. O6 has 1 Te at 1.86 Å and 3 Ba (1 at 2.85, 1 at 2.88 and 1 at 3.04 Å). O7 has 1 V at 1.81 Å, 1 Te at 2.09 Å (V–O–Te 115°) and 2 Ba at 3.02 and 3.08 Å. O8 has 1 V at 1.68 Å and 2 Ba at 2.83 and 2.84 Å. The shortest Ba–V distance is 3.43 Å.", "Formation energy: −2.105 eV per atom, from bcc Ba (space group Im-3m), bcc V (space group Im-3m), trigonal Te (space group P3_121) and O₂ molecules.", "Magnetism: no moments survive from a start with parallel spins.", "Band gap (revPBE+D3): 3.21 eV, indirect, from the zone-boundary point k = (0.5, 0, 0) to the zone-boundary point k = (0.5, 0, −0.5). The least direct gap is 3.23 eV, at the zone-boundary point k = (0.5, 0, −0.5). Here k is in the reciprocal axes of the conventional cell."]}, "run_times": {"this_calculation": ["The learned potential PET-OMat, first guess at the structure, which DFT may not use (34 atoms): 14 s on 4 vCPUs (Intel Xeon).", "revPBE+D3 single point, 2 runs (34 atoms): 17 s (72 k-points) and 25 s (3×3×3 k-mesh, spin-polarised) on 16 vCPUs.", "revPBE+D3 relaxation (34 atoms, 3×3×3 k-mesh, 9 steps): 13 s on 16 vCPUs (AMD EPYC).", "revPBE+D3 single point with band energies, 2 runs (34 atoms, 3×3×3 k-mesh): 8 s (bands at 21 k-points) and 20 s (bands at 54 k-points) on 16 vCPUs (AMD EPYC).", "s-dftd3, D3 dispersion energies at several volumes (34 atoms): 1 s on 4 vCPUs (AMD EPYC).", "Together these used 23 vCPU-minutes."]}}